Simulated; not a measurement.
{"formula": "TiCl3", "space_group": "C2/m", "property": "magnetic ground state among collinear orders", "method": {"name": "r²SCAN+U+rVV10 (U = 1.4 eV on Ti)", "program": "dft", "known_error": "On oxides and halides with a U in our tests, it told rightly whether a magnet has a net moment or is an antiferromagnet in 158 of 184, missed measured ordered moments by 0.3 μB on average, and gave an order to 10 of 11 that really have none. Its competing phases and elements may have used any of our builds. Put on one zero, their energies agreed within 0.13 meV per atom in nine of ten, but about one magnetic run in fifty ended in another state."}, "notes": ["The moments are spins alone, and a site's is that within a sphere whose radius is about 0.4 of its atom's shortest bond.", "In our tests on five chlorides and bromides, the gap in r²SCAN with a U was up to 1.5 eV too narrow.", "A U can give moments to a compound with one d electron that really has none, as it does the metal SrVO₃, and VO₂, whose ions really pair.", "With a U, an order of the d orbitals can distort a crystal far more than it really does."], "caution": "Some of these results are doubtful; see the notes after them.", "structure": {"cell": {"a": 6.093, "b": 10.834, "c": 5.868, "beta": 90.01}, "sites": [["Ti", "4g", 0, 0.1607, 0], ["Cl", "4i", 0.153, 0, 0.7602], ["Cl", "8j", 0.1821, 0.3242, 0.7654]], "relaxed_in": "r²SCAN+U+rVV10 (U = 1.4 eV on Ti)", "starting_structure": "a calculated one from the Materials Project"}, "values": {"magnetic_order": "antiferromagnetic", "kind_of_order_is_decided_in_this_method": true, "net_moment_μB_per_formula_unit": 0.0, "site_moments_μB": {"Ti": [0.82, -0.82]}, "list_of_orders": [{"order": "the ground state's order (spins opposed in all of the Ti–Ti pairs at 3.55 Å, none at 3.60 Å, none at 5.86 Å and all at 7.38 Å)", "energy_meV_per_magnetic_atom": -1.7}, {"order": "spins opposed in all of the Ti–Ti pairs at 3.55 Å, none at 3.60 Å, half at 5.86 Å and all at 7.38 Å", "energy_meV_per_magnetic_atom": -1.6}, {"order": "spins opposed in all of the Ti–Ti pairs at 3.55 Å, none at 3.60 Å, all at 5.86 Å and all at 7.38 Å", "energy_meV_per_magnetic_atom": -1.6}, {"order": "spins opposed in all of the Ti–Ti pairs at 3.55 Å, half at 3.60 Å, none at 5.86 Å and all at 7.38 Å", "energy_meV_per_magnetic_atom": -1.2}, {"order": "parallel spins", "energy_meV_per_magnetic_atom": 0}]}, "ground_state": {"method": "r²SCAN+U+rVV10", "program": "dft", "energy_above_hull_meV_per_atom": 0}, "notes_on_the_results": {"notes": ["By their coarse meshes of k-points, the list's energies can be several meV off.", "The crystal's relaxation began in space group P-31m with 8 atoms in the primitive cell, and didn't keep that symmetry.", "Spins are opposed in all of the Ti–Ti pairs at 3.48 Å and in none at 3.61 Å. The spins form (010) layers 1.9 to 3.5 Å apart, two up and two down.", "This is the lowest state found from 20 collinear starts. The list's distances and energies, per Ti, are from rougher runs with fewer k-points, on the structure relaxed from parallel spins. With the two compared states relaxed and with the full k-points, this state lies 4.9 meV per Ti below parallel spins. The list leaves out further states, from −1.1 up.", "The electrons with a U may settle in several states, and this is the lowest that a search found in this cell. The orbitals with a U have less symmetry than the starting structure, and the atoms were free to follow. A run that starts from free atoms' orbitals, with high parallel spins, ends instead in another insulating state. That lies 4 meV per atom above the lowest state that a search of the orbitals finds, with both on a starting guess that a learned potential had relaxed and DFT hadn't."]}}